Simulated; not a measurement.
{"series": "dissociative adsorption, as the site changes (reaction: NH₃(g) → NH₂* + H*; crystal: Si; face: (001)-2×1; cover of the other sites: none; site's atoms: Si and Ge)", "what_changes": "the site", "about": "These values are gathered from the members' own records, and the series may have further members that aren't given here. A pair of members is compared in the methods that have both. The methods disagree on it if two put it in opposite orders, each by more than any stated margin, and it's otherwise too close to tell if one is within that margin. Signs are counted likewise. A percentage is null where the mean size is within the margin. Agreement between methods doesn't show that they're right.", "quantities": [{"quantity": "the barrier from the lowest earlier minimum on the surface to the saddle, in eV", "methods_and_checks": ["Plane-wave PAW DFT on slabs in the DFT code, with no zero-point terms. A learned potential proposed the structures, r²SCAN+rVV10 converged them, and any other method is a single point on those. This sort of step missed our check against measurements. Against 3 measured activation energies of hydrides' and HCl's sticking on Si(001) and Ge(001), with zero-point terms added and the lowest of our mechanisms for each, r²SCAN+rVV10 was off by 0.33 eV on average (98% of their mean size), and too low in each. On the same structures the error was 0.26 eV (77%) in HSE06-D3(BJ), 0.21 eV (62%) in rev-vdW-DF2, 0.19 eV (57%) in RPBE. An apparent activation energy of sticking is only a rough measure of the saddle's energy from the gas. RPBE has no dispersion term, so can put a state that dispersion binds, as it does a large adsorbed molecule, far too high. The methods' agreement is therefore also counted without it."], "members": [{"member": "at neighbouring atoms of two dimers in one row (bare Si and bare Ge)", "note": "Its own record lists a doubt.", "r²SCAN+rVV10": 1.11, "HSE06-D3(BJ)": 1.28, "rev-vdW-DF2": 1.09, "RPBE": 1.15}, {"member": "at the two atoms of one dimer (bare Si and bare Ge)", "r²SCAN+rVV10": 1.21, "HSE06-D3(BJ)": 1.35, "rev-vdW-DF2": 1.21, "RPBE": 1.26}], "agreement": {"margin": 0.03, "all methods but RPBE": {"on_each_member's_sign": {"agree": 2, "disagree": 0}, "on_each_pair's_order": {"agree": 1, "disagree": 0}}, "all methods": {"on_each_member's_sign": {"agree": 2, "disagree": 0}, "on_each_pair's_order": {"agree": 1, "disagree": 0}}, "HSE06-D3(BJ) against r²SCAN+rVV10": {"on_each_member's_sign": {"agree": 2, "disagree": 0}, "on_each_pair's_order": {"agree": 1, "disagree": 0}, "mean_difference": 0.155, "mean_absolute_difference_as_percent_of_the_mean_size": 13.4, "mean_absolute_difference_in_changes_between_members_as_percent_of_their_mean_size": 30.0}, "rev-vdW-DF2 against r²SCAN+rVV10": {"on_each_member's_sign": {"agree": 2, "disagree": 0}, "on_each_pair's_order": {"agree": 1, "disagree": 0}, "mean_difference": -0.01, "mean_absolute_difference_as_percent_of_the_mean_size": 0.9, "mean_absolute_difference_in_changes_between_members_as_percent_of_their_mean_size": 20.0}, "RPBE against r²SCAN+rVV10": {"on_each_member's_sign": {"agree": 2, "disagree": 0}, "on_each_pair's_order": {"agree": 1, "disagree": 0}, "mean_difference": 0.045, "mean_absolute_difference_as_percent_of_the_mean_size": 3.9, "mean_absolute_difference_in_changes_between_members_as_percent_of_their_mean_size": 10.0}}}, {"quantity": "the largest rise on the whole way from the reactants to the products, any desorption included, in eV", "methods_and_checks": ["Plane-wave PAW DFT on slabs in the DFT code, with no zero-point terms. A learned potential proposed the structures, r²SCAN+rVV10 converged them, and any other method is a single point on those. This sort of step missed our check against measurements. Against 3 measured activation energies of hydrides' and HCl's sticking on Si(001) and Ge(001), with zero-point terms added and the lowest of our mechanisms for each, r²SCAN+rVV10 was off by 0.33 eV on average (98% of their mean size), and too low in each. On the same structures the error was 0.26 eV (77%) in HSE06-D3(BJ), 0.21 eV (62%) in rev-vdW-DF2, 0.19 eV (57%) in RPBE. An apparent activation energy of sticking is only a rough measure of the saddle's energy from the gas. RPBE has no dispersion term, so can put a state that dispersion binds, as it does a large adsorbed molecule, far too high. The methods' agreement is therefore also counted without it."], "members": [{"member": "at neighbouring atoms of two dimers in one row (bare Si and bare Ge)", "note": "Its own record lists a doubt.", "r²SCAN+rVV10": 1.11, "HSE06-D3(BJ)": 1.28, "rev-vdW-DF2": 1.09, "RPBE": 1.15}, {"member": "at the two atoms of one dimer (bare Si and bare Ge)", "r²SCAN+rVV10": 1.21, "HSE06-D3(BJ)": 1.35, "rev-vdW-DF2": 1.21, "RPBE": 1.26}], "agreement": {"margin": 0.03, "all methods but RPBE": {"on_each_member's_sign": {"agree": 2, "disagree": 0}, "on_each_pair's_order": {"agree": 1, "disagree": 0}}, "all methods": {"on_each_member's_sign": {"agree": 2, "disagree": 0}, "on_each_pair's_order": {"agree": 1, "disagree": 0}}, "HSE06-D3(BJ) against r²SCAN+rVV10": {"on_each_member's_sign": {"agree": 2, "disagree": 0}, "on_each_pair's_order": {"agree": 1, "disagree": 0}, "mean_difference": 0.155, "mean_absolute_difference_as_percent_of_the_mean_size": 13.4, "mean_absolute_difference_in_changes_between_members_as_percent_of_their_mean_size": 30.0}, "rev-vdW-DF2 against r²SCAN+rVV10": {"on_each_member's_sign": {"agree": 2, "disagree": 0}, "on_each_pair's_order": {"agree": 1, "disagree": 0}, "mean_difference": -0.01, "mean_absolute_difference_as_percent_of_the_mean_size": 0.9, "mean_absolute_difference_in_changes_between_members_as_percent_of_their_mean_size": 20.0}, "RPBE against r²SCAN+rVV10": {"on_each_member's_sign": {"agree": 2, "disagree": 0}, "on_each_pair's_order": {"agree": 1, "disagree": 0}, "mean_difference": 0.045, "mean_absolute_difference_as_percent_of_the_mean_size": 3.9, "mean_absolute_difference_in_changes_between_members_as_percent_of_their_mean_size": 10.0}}}, {"quantity": "the saddle's energy from the gas, in eV", "methods_and_checks": ["Plane-wave PAW DFT on slabs in the DFT code, with no zero-point terms. A learned potential proposed the structures, r²SCAN+rVV10 converged them, and any other method is a single point on those. This sort of step missed our check against measurements. Against 3 measured activation energies of hydrides' and HCl's sticking on Si(001) and Ge(001), with zero-point terms added and the lowest of our mechanisms for each, r²SCAN+rVV10 was off by 0.33 eV on average (98% of their mean size), and too low in each. On the same structures the error was 0.26 eV (77%) in HSE06-D3(BJ), 0.21 eV (62%) in rev-vdW-DF2, 0.19 eV (57%) in RPBE. An apparent activation energy of sticking is only a rough measure of the saddle's energy from the gas. RPBE has no dispersion term, so can put a state that dispersion binds, as it does a large adsorbed molecule, far too high. The methods' agreement is therefore also counted without it."], "members": [{"member": "at neighbouring atoms of two dimers in one row (bare Si and bare Ge)", "note": "Its own record lists a doubt.", "r²SCAN+rVV10": -0.58, "HSE06-D3(BJ)": -0.4, "rev-vdW-DF2": -0.41, "RPBE": 0.05}, {"member": "at the two atoms of one dimer (bare Si and bare Ge)", "r²SCAN+rVV10": -0.48, "HSE06-D3(BJ)": -0.33, "rev-vdW-DF2": -0.29, "RPBE": 0.15}], "agreement": {"margin": 0.03, "all methods but RPBE": {"on_each_member's_sign": {"agree": 2, "disagree": 0}, "on_each_pair's_order": {"agree": 1, "disagree": 0}}, "all methods": {"on_each_member's_sign": {"agree": 0, "disagree": 2}, "on_each_pair's_order": {"agree": 1, "disagree": 0}}, "HSE06-D3(BJ) against r²SCAN+rVV10": {"on_each_member's_sign": {"agree": 2, "disagree": 0}, "on_each_pair's_order": {"agree": 1, "disagree": 0}, "mean_difference": 0.165, "mean_absolute_difference_as_percent_of_the_mean_size": 31.1, "mean_absolute_difference_in_changes_between_members_as_percent_of_their_mean_size": 30.0}, "rev-vdW-DF2 against r²SCAN+rVV10": {"on_each_member's_sign": {"agree": 2, "disagree": 0}, "on_each_pair's_order": {"agree": 1, "disagree": 0}, "mean_difference": 0.18, "mean_absolute_difference_as_percent_of_the_mean_size": 34.0, "mean_absolute_difference_in_changes_between_members_as_percent_of_their_mean_size": 20.0}, "RPBE against r²SCAN+rVV10": {"on_each_member's_sign": {"agree": 0, "disagree": 2}, "on_each_pair's_order": {"agree": 1, "disagree": 0}, "mean_difference": 0.63, "mean_absolute_difference_as_percent_of_the_mean_size": 118.9, "mean_absolute_difference_in_changes_between_members_as_percent_of_their_mean_size": 0.0}}}, {"quantity": "the adsorption energy, in eV", "methods_and_checks": ["Plane-wave PAW DFT on slabs in the DFT code, with no zero-point terms. A learned potential proposed the structures, r²SCAN+rVV10 converged them, and any other method is a single point on those. This sort of step missed our check against measurements. Against 3 measured activation energies of hydrides' and HCl's sticking on Si(001) and Ge(001), with zero-point terms added and the lowest of our mechanisms for each, r²SCAN+rVV10 was off by 0.33 eV on average (98% of their mean size), and too low in each. On the same structures the error was 0.26 eV (77%) in HSE06-D3(BJ), 0.21 eV (62%) in rev-vdW-DF2, 0.19 eV (57%) in RPBE. An apparent activation energy of sticking is only a rough measure of the saddle's energy from the gas. RPBE has no dispersion term, so can put a state that dispersion binds, as it does a large adsorbed molecule, far too high. The methods' agreement is therefore also counted without it."], "members": [{"member": "at neighbouring atoms of two dimers in one row (bare Si and bare Ge)", "note": "Its own record lists a doubt.", "r²SCAN+rVV10": -1.69, "HSE06-D3(BJ)": -1.68, "rev-vdW-DF2": -1.49, "RPBE": -1.1}, {"member": "at the two atoms of one dimer (bare Si and bare Ge)", "r²SCAN+rVV10": -1.69, "HSE06-D3(BJ)": -1.67, "rev-vdW-DF2": -1.5, "RPBE": -1.11}], "agreement": {"margin": 0.03, "all methods but RPBE": {"on_each_member's_sign": {"agree": 2, "disagree": 0}, "on_each_pair's_order": {"agree": 0, "disagree": 0, "too_close_to_tell": 1}}, "all methods": {"on_each_member's_sign": {"agree": 2, "disagree": 0}, "on_each_pair's_order": {"agree": 0, "disagree": 0, "too_close_to_tell": 1}}, "HSE06-D3(BJ) against r²SCAN+rVV10": {"on_each_member's_sign": {"agree": 2, "disagree": 0}, "on_each_pair's_order": {"agree": 0, "disagree": 0, "too_close_to_tell": 1}, "mean_difference": 0.015, "mean_absolute_difference_as_percent_of_the_mean_size": 0.9, "mean_absolute_difference_in_changes_between_members_as_percent_of_their_mean_size": null}, "rev-vdW-DF2 against r²SCAN+rVV10": {"on_each_member's_sign": {"agree": 2, "disagree": 0}, "on_each_pair's_order": {"agree": 0, "disagree": 0, "too_close_to_tell": 1}, "mean_difference": 0.195, "mean_absolute_difference_as_percent_of_the_mean_size": 11.5, "mean_absolute_difference_in_changes_between_members_as_percent_of_their_mean_size": null}, "RPBE against r²SCAN+rVV10": {"on_each_member's_sign": {"agree": 2, "disagree": 0}, "on_each_pair's_order": {"agree": 0, "disagree": 0, "too_close_to_tell": 1}, "mean_difference": 0.585, "mean_absolute_difference_as_percent_of_the_mean_size": 34.6, "mean_absolute_difference_in_changes_between_members_as_percent_of_their_mean_size": null}}}, {"quantity": "the reaction energy, in eV", "methods_and_checks": ["Plane-wave PAW DFT on slabs in the DFT code, with no zero-point terms. A learned potential proposed the structures, r²SCAN+rVV10 converged them, and any other method is a single point on those. This sort of step missed our check against measurements. Against 3 measured activation energies of hydrides' and HCl's sticking on Si(001) and Ge(001), with zero-point terms added and the lowest of our mechanisms for each, r²SCAN+rVV10 was off by 0.33 eV on average (98% of their mean size), and too low in each. On the same structures the error was 0.26 eV (77%) in HSE06-D3(BJ), 0.21 eV (62%) in rev-vdW-DF2, 0.19 eV (57%) in RPBE. An apparent activation energy of sticking is only a rough measure of the saddle's energy from the gas. RPBE has no dispersion term, so can put a state that dispersion binds, as it does a large adsorbed molecule, far too high. The methods' agreement is therefore also counted without it."], "members": [{"member": "at neighbouring atoms of two dimers in one row (bare Si and bare Ge)", "note": "Its own record lists a doubt.", "r²SCAN+rVV10": -1.77, "HSE06-D3(BJ)": -1.61, "rev-vdW-DF2": -1.26, "RPBE": -0.88}, {"member": "at the two atoms of one dimer (bare Si and bare Ge)", "r²SCAN+rVV10": -1.96, "HSE06-D3(BJ)": -1.85, "rev-vdW-DF2": -1.63, "RPBE": -1.23}], "agreement": {"margin": 0.03, "all methods but RPBE": {"on_each_member's_sign": {"agree": 2, "disagree": 0}, "on_each_pair's_order": {"agree": 1, "disagree": 0}}, "all methods": {"on_each_member's_sign": {"agree": 2, "disagree": 0}, "on_each_pair's_order": {"agree": 1, "disagree": 0}}, "HSE06-D3(BJ) against r²SCAN+rVV10": {"on_each_member's_sign": {"agree": 2, "disagree": 0}, "on_each_pair's_order": {"agree": 1, "disagree": 0}, "mean_difference": 0.135, "mean_absolute_difference_as_percent_of_the_mean_size": 7.2, "mean_absolute_difference_in_changes_between_members_as_percent_of_their_mean_size": 26.3}, "rev-vdW-DF2 against r²SCAN+rVV10": {"on_each_member's_sign": {"agree": 2, "disagree": 0}, "on_each_pair's_order": {"agree": 1, "disagree": 0}, "mean_difference": 0.42, "mean_absolute_difference_as_percent_of_the_mean_size": 22.5, "mean_absolute_difference_in_changes_between_members_as_percent_of_their_mean_size": 94.7}, "RPBE against r²SCAN+rVV10": {"on_each_member's_sign": {"agree": 2, "disagree": 0}, "on_each_pair's_order": {"agree": 1, "disagree": 0}, "mean_difference": 0.81, "mean_absolute_difference_as_percent_of_the_mean_size": 43.4, "mean_absolute_difference_in_changes_between_members_as_percent_of_their_mean_size": 84.2}}}]}